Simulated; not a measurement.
{"step": "Zn(C2H5)2* + MoF5* → Zn(C2H5)2F* + MoF4*", "face": "Mo(110)", "about": "Part of a network of reactions for the thermal atomic layer deposition of Mo on itself. The slab was cut from the crystal at rev-vdW-DF2's lattice (a = 3.149 Å), and is 6.7 Å thick, with its lowest 50% of atoms held. In rev-vdW-DF2's tests of this slab with Cl, CO and an adatom, a finer k-mesh than the energies' moved an energy of adsorption by up to 0.03 eV (1.5%), a wider cell (where the site was the same) by 0.02 eV (0.8%), and more held layers by 0.02 eV (0.9%), where the percentages are of those energies' mean size. ", "method": "Plane-wave PAW DFT in our DFT code. rev-vdW-DF2 made the structures and vibrations, from starts that learned potentials proposed, and r²SCAN+rVV10, optB88-vdW and RPBE are single points on those structures. optB88-vdW is close kin to rev-vdW-DF2, so their agreement shows little, and RPBE has no dispersion, so it binds large fragments too weakly. A star marks what is adsorbed. Each fragment is alone in its cell on a clean face, where a film that grows is crowded and rough. Energies are electronic, with no zero-point energy unless they say so. The slab is Mo100, with its lowest 50 atoms held, in a cell of 1.75 nm² by 25 Å, with a dipole correction. Its k-mesh is 2×2 shifted for structures and 3×3 for energies, which are extrapolated from a Gaussian smearing of 0.2 eV. Each energy had a search for lower electronic states. rev-vdW-DF2's also tested for a magnet, and the other methods have spin only where it found one. Wavenumbers are with the slab held still, so by the reduced mass the stretch of a bond to one of its atoms is too low, by up to about half where that atom is much the lighter. Reactants and products are each at their lowest found, and apart, from runs that aren't among those timed here. For a metal complex that any cycle doses, a whole silane, H2, O2, O3 and N2O, that is only among the forms in which it lands from the gas. Atoms count as bonded within 1.22 times the sum of their covalent radii plus 0.1 Å, and hollows of different stacking aren't told apart.", "search": "The learned potential PET-MAD began 18 scans and 40 guesses with the bonds half made, and refined the lowest, which it also tried at 24 other places. Another learned potential climbed from 32 copies of the lowest tops. DFT tried 2 of the lowest paths, and a lower one may exist. Moves between sites and conformers are taken to be faster than the step. One calculator jumped between all these structures, which is the likely cause of any warning on its trajectory's energy.", "known_errors": ["Against 15 barriers of small molecules on Ru, Rh, Ir and NiAl, derived from measurements (three are those of functionals that match molecular beams, one of them RPBE), the mean absolute error was 0.41 eV (46% of the mean size) in rev-vdW-DF2, 0.50 (55%) in r²SCAN+rVV10, 0.35 (39%) in optB88-vdW and 0.16 (18%) in RPBE. On average rev-vdW-DF2 put the 7 from the gas 0.56 eV (77%) too low, the 5 splittings on the surface 0.29 eV (31%) too low and the 3 recombinations 0.28 eV (22%) too high. In rev-vdW-DF2, 29 differences between them of over 0.2 eV (0.87 on average) were 58% off, and 86% had the right sign. So rev-vdW-DF2 missed our pass mark (0.2 eV and 25%, with differences under 50% off and 85% right in sign). RPBE met it. Trends between faces are barely tested. No measured case had a halogen, a precursor or a large ligand, or was on Mo or a silicide.", "In all 26 whole reactions that were checked against tabulated enthalpies (of metal halides, carbonyls and RuO₄), all four methods put the way from the gaseous precursor to the film too far uphill, by a mean 1.6 to 1.9 eV a molecule (47% to 57% of the mean size). Their spread doesn't show this error, and how it's shared among the steps is unknown.", "A random 162 steps were searched again on PET-MAD alone, about three times as hard and from another seed. In rev-vdW-DF2 its top was over 0.1 eV lower (about 14% of a typical barrier) in 24, and that much higher in 11. Only 10 of the lower ones were converged saddles that lead to the products, and those were at most 0.5 eV lower.", "As a test of the program alone, VASP made r²SCAN+rVV10 single points on the same structures for 1099 steps of smaller fragments without spin. Its barriers differed from our DFT code's by a mean 0.004 eV (0.6% of their mean size), and by at most 0.03."], "outcome": "On the lowest proposed path DFT found no saddle, and its start relaxed straight to the products. The top is no stationary point: DFT relaxed it with its reacting coordinates held where PET-MAD's path was highest, and with springs on any other bond within the adsorbate that was about to part.", "top_above_the_reactants_eV": {"rev-vdW-DF2": -0.05, "r²SCAN+rVV10": -0.01, "optB88-vdW": -0.09, "RPBE": 0.35, "range": "0.44 eV, 352% of their mean size (0.08 eV without RPBE)"}, "reaction_energy_eV": {"rev-vdW-DF2": -0.42, "r²SCAN+rVV10": -0.39, "optB88-vdW": -0.4, "RPBE": -0.06, "range": "0.36 eV, 113% of their mean size (0.03 eV without RPBE)", "signs": "agree"}, "rates": {"about": "By transition-state theory, at kT/h over the highest in free energy of the top and the two sides, with no tunnelling, diffusion or count of equivalent paths. Where two fragments meet, a constant is per site, and is to be multiplied by both coverages. The adsorbate's atoms vibrate harmonically on a rigid slab, with imaginary modes and those under 50 cm⁻¹ raised to that, which understates the entropy of what is loosely bound.", "°C": [200, 300, 400], "forward": {"rev-vdW-DF2_zero_point_change_to_the_top_eV": -0.02, "rev-vdW-DF2_prefactor_over_the_top_at_300_°C_per_s": "9.7e+11", "log10_rate_constant_per_s": {"rev-vdW-DF2": [12.7, 12.6, 12.5], "r²SCAN+rVV10": [12.3, 12.2, 12.2], "optB88-vdW": [13.0, 12.9, 12.8], "RPBE": [8.4, 9.1, 9.5], "range": [4.6, 3.8, 3.3], "range_without_RPBE": [0.7, 0.7, 0.6]}}, "backward": {"rev-vdW-DF2_zero_point_change_to_the_top_eV": 0.04, "rev-vdW-DF2_prefactor_over_the_top_at_300_°C_per_s": "9.2e+11", "log10_rate_constant_per_s": {"rev-vdW-DF2": [7.6, 8.4, 8.9], "r²SCAN+rVV10": [7.6, 8.3, 8.9], "optB88-vdW": [8.2, 8.9, 9.3], "RPBE": [7.3, 8.1, 8.6], "range": [0.9, 0.8, 0.7], "range_without_RPBE": [0.6, 0.6, 0.4]}}}, "in_rev-vdW-DF2": {"apart": {"Zn(C2H5)2*": "Zn to 4 Mo; C to 1 Mo; H to 1 Mo", "MoF5*": "Mo to 4 Mo; F to 1 Mo (×4)", "MoF4*": "Mo to 4 Mo; F to 1 Mo (×4)", "Zn(C2H5)2F*": "Zn to 3 Mo; C to 1 Mo (×2); F to 1 Mo"}, "along_the_path": {"top": {"eV_against_the_top_on_the_structures_mesh": 0.0, "parting_Mo16–F17_Å": 2.46, "forming_Zn1–F17_Å": 2.63, "bonded": "Zn to 4 Mo; C to 1 Mo; Mo to 4 Mo; F to 1 Mo (×4)"}, "after": {"eV_against_the_top_on_the_structures_mesh": -0.36, "parting_Mo16–F17_Å": 3.64, "forming_Zn1–F17_Å": 2.31, "bonded": "Zn to 4 Mo; C to 1 Mo (×2); Mo to 4 Mo; F to 1 Mo (×4)"}}, "at_the_top": {"bonds_to_the_slab_Å": {"Zn1–Mo(s)": [2.64, 2.65, 2.99, 3.21], "C9–Mo(s)": [2.61], "Mo16–Mo(s)": [2.38, 3.13, 3.2, 3.3], "F17–Mo(s)": [2.1], "F18–Mo(s)": [2.12], "F19–Mo(s)": [2.17], "F21–Mo(s)": [2.11]}, "own_bonds_Å": {"Zn1–C2": 2.0, "C2–C5": 1.53, "Zn1–C9": 2.02, "C9–C12": 1.53, "Mo16–F17": 2.46, "Mo16–F18": 2.09, "Mo16–F19": 2.0, "Mo16–F20": 1.87, "Mo16–F21": 2.06}, "bader_charge_e": -1.9, "bader_charges_e": {"Zn1": 0.52, "C2": -0.34, "C5": 0.03, "C9": -0.37, "C12": 0.03, "Mo16": 1.62, "F17": -0.71, "F18": -0.68, "F19": -0.67, "F20": -0.6, "F21": -0.67}, "work_function_eV": {"clean": 4.84, "with_it": 4.67}, "d_band_centre_of_the_bonded_atoms_when_clean_eV": -0.2, "largest_move_of_a_slab_atom_Å": 0.18, "wavenumbers_cm-1": "51i 41 62 67 69 73 79 90 106 112 121 125 128 138 183 197 210 220 227 231 253 258 283 305 342 352 356 366 411 413 439 469 488 523 625 863 883 927 937 984 991 1141 1142 1172 1189 1337 1340 1353 1356 1392 1423 1433 1435 2660 2740 2791 2899 2906 2941 2945 2959 2980 2994", "structure_Å": "Zn1 0.00 0.00 2.19; C2 -1.38 -1.30 2.82; H3 -0.74 -1.89 3.51; H4 -1.78 -2.09 2.14; C5 -2.54 -0.61 3.54; H6 -3.20 -1.35 4.02; H7 -3.16 -0.02 2.84; H8 -2.19 0.08 4.32; C9 1.18 1.56 2.71; H10 0.49 1.90 3.51; H11 1.24 2.49 2.08; C12 2.56 1.21 3.26; H13 2.52 0.35 3.94; H14 3.27 0.92 2.46; H15 3.01 2.06 3.80; Mo16 2.07 -4.32 2.18; F17 1.85 -1.87 2.11; F18 3.39 -5.93 2.21; F19 0.14 -3.77 2.20; F20 3.43 -3.60 3.24; F21 0.96 -6.06 2.15; Mo(s) -1.03 -1.23 0.08; Mo(s) -1.88 1.38 -0.02; Mo(s) 1.76 -1.24 0.12; Mo(s) 0.89 1.38 0.12; Mo(s) 0.84 -6.39 0.07; Mo(s) -0.16 -3.76 0.04; Mo(s) 3.67 -6.36 0.15; Mo(s) 2.69 -3.77 -0.05"}}, "notes": ["Whatever has over nine atoms other than H is in a wider cell than the rest. Each energy is taken against its own cell's clean slab.", "In rev-vdW-DF2, optB88-vdW the top lies below the reactants or the products, so the barrier is only the rise to the higher of those."], "run_times": ["a search for a fragment's poses with the learned potential PET-MAD (115 atoms): 2,025 s on 16 vCPUs (Intel Xeon).", "a search for a step's saddles with the learned potential PET-MAD (121 atoms): 2,212 s on 16 vCPUs (Intel Xeon).", "rev-vdW-DF2 search for a saddle and its ends in our DFT code, with the learned potential PET-MAD choosing the steps, 2 runs (121 atoms): 481 to 6,749 s each on 16 vCPUs (AMD EPYC, Intel Xeon).", "rev-vdW-DF2 relaxation of a slab in our DFT code (100 atoms): 112 s on 16 vCPUs (AMD EPYC).", "rev-vdW-DF2 single point on a slab in our DFT code, with a search for lower electronic states, 2 runs (100 atoms): 64 to 610 s each on 16 vCPUs (AMD EPYC).", "r²SCAN+rVV10 single point on a slab in our DFT code, with a search for lower electronic states, 2 runs (100 to 121 atoms): 253 to 346 s each on 16 vCPUs (AMD EPYC).", "optB88-vdW single point on a slab in our DFT code, with a search for lower electronic states, 2 runs (100 to 121 atoms): 78 to 275 s each on 16 vCPUs (AMD EPYC, Intel Xeon).", "RPBE single point on a slab in our DFT code, with a search for lower electronic states, 2 runs (100 to 121 atoms): 63 to 125 s each on 16 vCPUs (AMD EPYC, Intel Xeon).", "searches for saddles and their ends with a learned potential, and not DFT (121 atoms): 35 s on one shared H100.", "a run of our DFT code that needed more memory (121 atoms): 1,054 s on 16 vCPUs (AMD EPYC).", "rev-vdW-DF2 single point on a slab in our DFT code, with a search for lower electronic states (121 atoms): 341 s on 32 vCPUs (AMD EPYC).", "rev-vdW-DF2 force constants of an adsorbate by finite differences in our DFT code, 4 runs (121 atoms): 999 to 4,969 s each on 16 vCPUs (AMD EPYC, Intel Xeon)."]}